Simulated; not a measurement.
{"formula": "Dy4GaSbS9", "space_group": "Aea2", "property": "relaxed structure and ground state", "method": {"name": "BEEF-vdW", "program": "VASP 6.6.1", "in_general": "The crystal is relaxed with density functional theory in VASP, a plane-wave PAW code, using BEEF-vdW, a nonlocal van der Waals functional that was trained on molecules, solids and surfaces, with spin. DFT starts from a learned potential's guess (PET-MAD or PET-OMat) where that lies near the starting structure, and from the starting structure too where the guess goes far. A few collinear magnetic orders are tried wherever a moment survives, and the relaxation keeps the starting symmetry unless such an order lowers it. All this is at 0 K, for perfectly ordered crystals, without zero-point energy, spin–orbit coupling or a Hubbard U. VASP gives the energies, forces and stresses, and our own optimiser moves the atoms and the cell, with the stress corrected for the finite cutoff.", "caveats": ["Holding 4f in the core can leave false steps in formation energy against La and Lu, which keep it in the valence. We haven't measured them in BEEF-vdW. A frozen 4f shell overstates the lanthanides' contraction. In our r²SCAN tests against measured cells, insulators' volumes were typically 2% too large with Pr or Nd and 1 to 2% too small with Dy to Tm, against 0.5% too large with Y, La or Lu.", "Our PAW files hold the 4f electrons of Dy in the core, as those of a trivalent ion, so its 4f moments and levels are left out unless a method treats that shell by name."]}, "notes": ["Dy is calculated as trivalent, with its 4f electrons held in the core, so their moment and levels are left out.", "Holding 4f in the core can leave false steps in formation energy against La and Lu, which keep it in the valence. We haven't measured them in BEEF-vdW. A frozen 4f shell overstates the lanthanides' contraction. In our r²SCAN tests against measured cells, insulators' volumes were typically 2% too large with Pr or Nd and 1 to 2% too small with Dy to Tm, against 0.5% too large with Y, La or Lu."], "values": {"volume_Å3_per_atom": 22.47, "density_g_per_cm3": 5.57, "formation_energy_eV_per_atom": -1.587, "band_gap_eV": 2.32, "least_direct_gap_eV": 2.36, "magnetic_order_without_4f_moments": "none"}, "structure": {"cell": {"a": 13.605, "b": 13.966, "c": 14.19}, "sites": [["Dy", "8b", 0.0992, 0.17, 0], ["Dy", "8b", 0.1041, 0.1096, 0.4525], ["Dy", "8b", 0.1868, 0.1646, 0.7186], ["Dy", "8b", 0.1899, 0.3895, 0.4914], ["Ga", "8b", 0.0897, 0.3939, 0.227], ["Sb", "8b", 0.1137, 0.4203, 0.7623], ["S", "4a", 0, 0, 0.0076], ["S", "4a", 0, 0, 0.6331], ["S", "8b", 0.0159, 0.1936, 0.8191], ["S", "8b", 0.07, 0.2545, 0.5737], ["S", "8b", 0.0821, 0.0949, 0.2563], ["S", "8b", 0.0991, 0.4103, 0.9362], ["S", "8b", 0.189, 0.2992, 0.1317], ["S", "8b", 0.1963, 0.4865, 0.3163], ["S", "8b", 0.2448, 0.2314, 0.387], ["S", "8b", 0.2467, 0.0573, 0.0704]], "relaxed_in": "BEEF-vdW", "starting_structure": "a measured one from the Crystallography Open Database", "before_relaxation": {"space_group": "Aea2", "cell": {"a": 13.476, "b": 13.81, "c": 14.011}, "sites": [["Dy", "8b", 0.1007, 0.1714, 0], ["Dy", "8b", 0.1037, 0.1111, 0.448], ["Dy", "8b", 0.183, 0.1655, 0.717], ["Dy", "8b", 0.1869, 0.3905, 0.4901], ["Ga", "8b", 0.0917, 0.3945, 0.2268], ["Sb", "8b", 0.113, 0.4199, 0.7597], ["S", "4a", 0, 0, 0.0085], ["S", "4a", 0, 0, 0.6344], ["S", "8b", 0.0104, 0.1956, 0.8212], ["S", "8b", 0.0681, 0.2534, 0.5738], ["S", "8b", 0.0818, 0.0944, 0.2499], ["S", "8b", 0.0991, 0.4103, 0.9335], ["S", "8b", 0.1902, 0.301, 0.1311], ["S", "8b", 0.1966, 0.4888, 0.3156], ["S", "8b", 0.2453, 0.2338, 0.3845], ["S", "8b", 0.2485, 0.0574, 0.0693]]}}, "measured": ["Measured at an unlisted temperature: a = 13.476 Å, b = 13.810 Å and c = 14.011 Å (Chen et al., Journal of the American Chemical Society, 2011; COD 4105843). The relaxed volume is 3.4% larger. In the measured cell, the relaxed fractional coordinates put every atom within 0.10 Å of its measured place."], "notes_on_the_results": {"notes": ["Relaxed Dy₄GaSbS₉: space group Aea2, 60 atoms in the primitive cell, 22.47 Å³ per atom, 5.57 g/cm³", "Neighbours: Dy1 has 7 S (6 at 2.73 to 2.87 and 1 at 3.48 Å) [2 more S at 3.79 to 3.89 Å]. Dy2 has 7 S (6 at 2.70 to 2.81 and 1 at 3.30 Å) [2 more S at 3.71 to 3.75 Å]. Dy3 has 8 S (6 at 2.73 to 2.89 and 2 at 3.33 to 3.64 Å). Dy4 has 7 S at 2.71 to 3.02 Å. Ga has 4 S (1 at 2.29, 2 at 2.32 and 1 at 2.34 Å) [GaS₄ tetrahedron, angles 106 to 113°]. Sb has 4 S (2 at 2.48, 1 at 2.67 and 1 at 2.85 Å) [SbS₄, all to one side, with angles of 80 to 160°]. S1 has 4 Dy (2 at 2.73 and 2 at 3.02 Å). S2 has 2 Ga at 2.34 Å (110° apart) and 4 Dy (2 at 3.30 and 2 at 3.64 Å). S3 has 1 Ga at 2.29 Å and 2 Dy at 2.76 and 2.83 Å. S4 and S9 have 4 Dy at 2.70 to 2.89 Å. S5 has 2 Sb at 2.48 and 2.67 Å and 2 Dy at 2.81 and 3.33 Å. S6 has 1 Sb at 2.48 Å and 4 Dy (2 at 2.79, 1 at 2.99 and 1 at 3.48 Å). S7 has 1 Ga at 2.32 Å and 3 Dy (1 at 2.81, 1 at 2.87 and 1 at 2.88 Å). S8 has 1 Ga at 2.32 Å, 2 Dy at 2.83 and 2.85 Å and 1 Sb at 2.85 Å. S10 has 4 Dy (1 at 2.71, 1 at 2.73 and 2 at 2.74 Å). The shortest Dy–Sb distance is 3.76 Å, Sb–Sb 3.81 Å, Ga–Ga 3.84 Å and Dy–Ga 3.85 Å.", "Formation energy: −1.587 eV per atom, from hcp Dy (space group P6_3/mmc), α-Ga (space group Cmce), rhombohedral Sb (space group R-3m) and orthorhombic S₈ (space group Fddd).", "Magnetism: no moments survive from a start with parallel spins. Dy's 4f moment is left out, since its 4f electrons are held in the core.", "Band gap (BEEF-vdW): 2.32 eV, indirect, from a point near k = (0.33, 0, 0) to the zone-boundary point k = (0, 0, 1). The least direct gap is 2.36 eV, at the zone-boundary point k = (0, 0, 1). Here k is in the reciprocal axes of the conventional cell."]}, "run_times": {"this_calculation": ["The learned potential PET-OMat, first guess at the structure, which DFT may not use (60 atoms): 9 s on 4 vCPUs (Intel Xeon).", "VASP, BEEF-vdW single point, 2 runs (60 atoms): 7.7 min (4 k-points, spin-polarised, light settings) and 15 min (3×3×3 k-mesh) on 32 vCPUs.", "The learned potential PET-OMat, finite-difference Hessian to precondition DFT's relaxation (60 atoms): 15 s on 4 vCPUs (Intel Xeon).", "VASP, BEEF-vdW relaxation (60 atoms, 4 k-points, 4 steps): 22 min on 32 vCPUs (AMD EPYC).", "VASP, BEEF-vdW single point with band energies (60 atoms, 8 k-points, bands at 68 k-points): 97 min on 32 vCPUs (Intel Xeon).", "Together these used 76 vCPU-hours."]}}